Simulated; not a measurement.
{"formula": "Y2Ni4RuGe3", "space_group": "P-4m2", "property": "magnetic moments under pressure", "method": {"name": "r²SCAN, from cells of slightly less and more volume with the shape and atoms relaxed, at 0 K", "program": "dft", "known_error": "In our tests of r²SCAN on three strongly magnetic metals, the net moment's fall with pressure was within 12% of the measured one in two of them, but three times too small in YFe₂, and in 29 crystals whose d ln m/d ln V was 1 or more, another meta-GGA found no magnetic order in half, and typically differed by a factor of two in the rest."}, "notes": ["The remaining notes are on the crystal's structure and ground state.", "r²SCAN can give a metal moments that are too large, or that the real one lacks, and can choose the wrong order."], "caution": "The crystal's structure or ground state is in some doubt; see the notes after the results.", "structure": {"cell": {"a": 3.986, "c": 9.924}, "sites": [["Y", "2g", 0, 0.5, 0.2467], ["Ni", "1a", 0, 0, 0], ["Ni", "1b", 0.5, 0.5, 0], ["Ni", "2g", 0, 0.5, 0.6345], ["Ru", "1c", 0.5, 0.5, 0.5], ["Ge", "1d", 0, 0, 0.5], ["Ge", "2g", 0, 0.5, 0.8712]], "relaxed_in": "r²SCAN", "starting_structure": "a calculated one from the Alexandria database"}, "values": {"log_moment_slope_with_log_volume": 1.86, "hydrostatic_bulk_modulus_GPa": 141}, "ground_state": {"method": "r²SCAN", "program": "dft", "energy_above_hull_meV_per_atom": 52, "magnetic_order": "ferromagnetic"}, "notes_on_the_results": {"notes": ["With 2% less and more volume (steps of 0.02 in ln V), and the shape and atoms relaxed, in the same magnetic order, the pressure changes by +2.93 and −2.69 GPa, which is a bulk modulus of 141 GPa. Each 1% of volume changes a by 0.38% and c by 0.25%.", "The integral of the spin density's size, which is 0.27 μB per atom, changes by −3.88% when squeezed and by +3.54% when stretched, so d ln m/d ln V is 1.86. The net moment changes by −0.041 and +0.033 μB per formula unit.", "The remaining notes are on the crystal's structure and ground state.", "The ground state leaves out spin–orbit coupling, which is strong on Ru, and can change or remove the moments, and with them the order and any gap."]}, "run_times": {"this_property": ["r²SCAN relaxation in a fixed cell, 5 runs (10 atoms, 588 k-points, spin-polarised): from 48 s (1 step) to 89 s (4 steps) on 16 vCPUs (Intel Xeon), summing to 5.5 min."]}}